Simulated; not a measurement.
{"formula": "Y3RuZn8", "space_group": "R3m", "property": "Mössbauer parameters", "of": {"nucleus": "99Ru"}, "method": {"name": "r²SCAN", "program": "dft", "known_error": "In our tests its isomer shifts missed 11 measured ones by 0.06 mm/s on average, of a range of 1.9."}, "notes": ["The parameters are for atoms at rest. Velocities are for the γ ray of 89.4 keV. The coupling is eQVzz, for the excited level's tabulated quadrupole moment Q of +231 mb (Stone, IAEA, INDC(NDS)-0833, 2021).", "The isomer shift is against Ru metal, from the density at the nucleus by a straight line that is fitted to the measured shifts of 11 sites. Four of those are complex ions, which we calculated in salts of our own choice. We haven't compared this nucleus's calculated couplings with measured ones."], "structure": {"cell": {"a": 5.22, "c": 26.328}, "sites": [["Y", "3a", 0, 0, 0], ["Y", "3a", 0, 0, 0.1258], ["Y", "3a", 0, 0, 0.5169], ["Ru", "3a", 0, 0, 0.6245], ["Zn", "3a", 0, 0, 0.3165], ["Zn", "3a", 0, 0, 0.8184], ["Zn", "9b", 0.1676, 0.8324, 0.9044], ["Zn", "9b", 0.17, 0.83, 0.3965]], "relaxed_in": "r²SCAN", "starting_structure": "a calculated one from the Alexandria database"}, "values": {"sites": {"Ru": {"isomer_shift_mm_per_s": -0.68, "quadrupole_coupling_mm_per_s": -0.01, "Vzz_1e21_V_per_m2": -0.101, "asymmetry": 0, "Vzz_axis": "along c (towards a neighbouring Y)"}}}, "ground_state": {"method": "r²SCAN", "program": "dft", "energy_above_hull_meV_per_atom": 82, "magnetic_order": "none"}, "notes_on_the_results": {"notes": ["By Löwdin's projections, Ru's d orbitals hold 7.72 electrons, and dxy + dx²−y² − (dxz + dyz)/2 − dz² is −0.09, with z along the axis of Vzz. These counts move charge from anions to cations, so they compare only between sites with like neighbours, and to about 0.03 electron. A positive imbalance makes Vzz more positive, but uneven p orbitals, which aren't counted, often outweigh it."]}, "run_times": {"this_property": ["r²SCAN single point with electric field gradients (12 atoms, 864 k-points): 19 s on 16 vCPUs (Intel Xeon).", "r²SCAN single point with electric field gradients (12 atoms, 500 k-points): 63 s on 4 vCPUs (Intel Xeon).", "r²SCAN single point (12 atoms, 500 k-points): 54 s on 4 vCPUs (Intel Xeon).", "Together these used 13 vCPU-minutes."]}}